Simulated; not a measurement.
{"material": "amorphous Si₆₀H₂₁C₁₉ at 2.053 g/cm³", "family": "covalent amorphous films", "design": {"base": "Si", "second": "C", "second_percent": 19, "third": "H", "third_percent": 21, "fourth": null, "fourth_percent": 0, "packing": 89}, "nominal_atomic_percent": {"C": 19.0, "H": 21.0, "Si": 60.0}, "method": "One cell of this glass, which learned potentials quenched from the melt and DFT then relaxed. One cell's values scatter about the glass's. Springs hindered gas molecules from forming while it was hot, and where there is Si they also hinder any O from bonding to C or H. The density is an input. So fast a quench leaves far more dangling bonds than a real film has, and the composition may really crystallise or unmix. VASP then calculated the cells in r²SCAN+rVV10 at one k-point, without spin. A cell counts as relaxed if no force is over 0.15 eV/Å. A learned potential proposes how the ions follow a strain or a field, and directions in which it slides are pinned. That can leave one cell's modulus a fifth too high. The moduli are Voigt's averages, an upper bound. Neighbours are counted within 0.4 Å of the sum of their covalent radii but not across four-membered rings, and their means are over the atoms other than hydrogen. The mean bond length averages each kind of bond's median, and leaves out bonds to hydrogen. The formation energy is from the elements' crystals and molecules, whose runs had their own cutoff and k-meshes, with no correction. The electrons' responses are plain r²SCAN's. The spectrum is of independent electrons on a finer mesh, with the empty bands raised by HSE06's shift. The index is at 633 nm, from ε∞ in a finite field, with that spectrum's dispersion. A defect's absorption can pull a cell's index below √ε∞.", "check_against_measurements": {"summary": "Against measurements on deposited films, at their measured densities, this method's mean error, and its root-mean-square error in a change, were: Young's modulus 15% high and 31% (9 cases, and 4 with no value); index 31% high and 76% (10 cases, and 7 with no value); dielectric constant κ 4% low and 23% (13 cases, and 1 with no value). Over amorphous materials of all sorts, they were 1% high and 2% for 50 bond lengths, and 1% high and 13% for 53 coordination numbers. The index did no better than predicting no change. No formation energy or thermal conductivity was compared.", "properties": {"Young's modulus": {"bar": "missed, with an error in a change of 31%, against a bar of 22% and 143% for predicting no change", "least_change_taken_as_resolved": "37%"}, "dielectric constant κ": {"bar": "missed, with an error in a change of 23%, against a bar of 15% and 40% for predicting no change", "least_change_taken_as_resolved": "27%"}, "mean bond length": {"bar": "missed, with an error in a change of 2.7% among films, against a bar of 2% and 22% for predicting no change", "least_change_taken_as_resolved": "4%"}, "mean coordination number": {"bar": "missed, with an error in a change of 13% (15% among films), against a bar of 10% and 69% for predicting no change", "least_change_taken_as_resolved": "17%"}}, "failed": {"refractive index": "an error in a change of 76%, against a bar of 3.5% and 18% for predicting no change"}}, "atoms_in_the_cell": {"C": 22, "H": 24, "Si": 69}, "density_g_per_cm3": 2.053, "youngs_modulus_gpa": 84.176, "mean_coordination": 3.945, "mean_bond_length_angstrom": 2.151, "formation_energy_ev_per_atom": 0.265, "pressure_gpa": -3.121, "bulk_modulus_gpa": 44.46, "shear_modulus_gpa": 35.534, "failures": [], "structure_from_the_learned_potential": {"cubic_cell_side_angstrom": 12.166, "positions_angstrom": {"C": [[6.653, 11.074, 7.106], [3.2, 3.631, 0.043], [5.848, 8.167, 7.0], [7.682, 1.077, 2.105], [9.622, 9.019, 3.837], [3.189, 6.389, 6.298], [2.526, 2.052, 9.054], [3.886, 10.04, 8.52], [1.432, 10.568, 3.249], [5.369, 0.537, 9.318], [3.402, 9.585, 5.457], [5.41, 3.518, 8.833], [3.971, 0.237, 6.76], [10.598, 1.171, 9.667], [1.919, 1.787, 5.823], [8.041, 12.107, 11.282], [8.026, 2.08, 9.518], [6.179, 9.915, 9.96], [1.37, 11.579, 7.257], [6.326, 2.498, 11.608], [10.062, 11.271, 1.267], [7.482, 10.474, 1.933]], "H": [[1.634, 1.556, 2.474], [3.604, 3.274, 2.745], [7.64, 4.738, 9.974], [5.884, 8.28, 2.18], [9.918, 3.698, 8.995], [8.756, 0.468, 4.502], [9.332, 8.627, 1.272], [9.47, 2.214, 12.058], [1.654, 10.003, 0.534], [11.851, 9.548, 0.008], [0.347, 8.456, 1.84], [11.169, 6.881, 4.314], [2.734, 8.548, 1.988], [5.268, 7.983, 4.298], [6.673, 5.583, 11.375], [2.431, 6.076, 11.375], [2.976, 7.461, 3.805], [2.134, 5.074, 2.118], [6.371, 1.603, 6.893], [0.096, 7.068, 11.856], [3.4, 8.216, 10.509], [4.355, 1.712, 4.357], [9.029, 5.881, 10.871], [9.996, 6.709, 2.258]], "Si": [[11.166, 2.881, 8.98], [5.72, 5.516, 3.91], [9.458, 6.398, 7.648], [7.92, 10.654, 10.051], [5.247, 5.74, 1.674], [10.24, 10.268, 7.01], [6.854, 2.517, 1.223], [10.934, 0.449, 2.319], [5.662, 0.435, 7.467], [10.006, 3.218, 4.901], [3.401, 0.817, 5.074], [5.754, 9.67, 8.114], [4.543, 6.865, 7.59], [6.771, 1.038, 10.46], [3.201, 8.337, 9.032], [9.204, 1.434, 10.818], [3.995, 4.836, 5.499], [8.366, 11.303, 7.857], [8.613, 9.436, 5.352], [7.092, 4.443, 2.359], [5.466, 6.411, 11.579], [6.889, 3.479, 9.916], [7.814, 6.185, 4.733], [2.28, 4.041, 9.073], [9.723, 6.863, 9.993], [3.097, 10.748, 6.976], [9.19, 9.781, 2.188], [4.436, 11.163, 1.952], [12.01, 6.682, 10.438], [3.392, 4.355, 1.748], [0.388, 2.253, 1.992], [0.07, 11.518, 3.915], [0.478, 0.544, 5.929], [0.116, 10.569, 8.299], [3.053, 10.858, 3.957], [9.188, 1.252, 8.273], [3.676, 0.013, 11.96], [5.212, 9.013, 5.371], [10.751, 10.475, 11.839], [9.7, 7.15, 3.641], [0.793, 8.213, 8.788], [1.51, 9.385, 1.883], [1.375, 2.975, 12.033], [9.045, 8.899, 10.948], [2.574, 7.843, 5.177], [2.433, 1.064, 7.489], [1.793, 3.596, 5.342], [1.736, 1.059, 10.668], [8.394, 4.606, 6.342], [12.102, 3.824, 3.779], [0.359, 4.307, 10.318], [1.751, 5.275, 7.054], [9.09, 1.446, 3.416], [11.096, 9.713, 4.827], [6.568, 11.826, 2.907], [4.362, 2.147, 9.415], [0.192, 7.794, 5.246], [11.795, 11.982, 10.161], [11.922, 6.732, 7.211], [10.852, 2.009, 6.73], [3.454, 5.065, 10.935], [6.739, 10.791, 5.187], [4.658, 11.087, 9.985], [8.282, 11.851, 0.932], [7.667, 7.664, 6.55], [6.515, 8.642, 11.323], [6.029, 9.492, 1.318], [4.435, 2.281, 11.715], [5.561, 4.612, 7.424]]}}, "structure_relaxed_by_dft": {"cubic_cell_side_angstrom": 12.166, "positions_angstrom": {"C": [[6.65, 11.087, 7.092], [3.184, 3.645, 0.059], [5.84, 8.154, 6.991], [7.677, 1.091, 2.11], [9.624, 9.045, 3.844], [3.141, 6.4, 6.288], [2.51, 2.047, 9.07], [3.882, 10.059, 8.526], [1.451, 10.586, 3.192], [5.374, 0.536, 9.323], [3.398, 9.584, 5.453], [5.369, 3.511, 8.905], [3.971, 0.246, 6.761], [10.591, 1.185, 9.668], [1.901, 1.773, 5.817], [8.045, 12.108, 11.269], [8.031, 2.125, 9.533], [6.184, 9.909, 9.948], [1.369, 11.544, 7.254], [6.341, 2.526, 11.615], [10.063, 11.254, 1.258], [7.471, 10.471, 1.94]], "H": [[1.684, 1.426, 2.409], [3.586, 3.234, 2.746], [7.619, 4.815, 9.895], [5.87, 8.248, 2.165], [9.953, 3.724, 8.862], [8.794, 0.435, 4.509], [9.324, 8.6, 1.298], [9.487, 2.182, 12.114], [1.625, 9.988, 0.482], [11.855, 9.527, 12.14], [0.31, 8.459, 1.848], [11.279, 6.938, 4.343], [2.713, 8.511, 1.936], [5.268, 8.0, 4.267], [6.604, 5.547, 11.319], [2.381, 6.096, 11.4], [2.908, 7.467, 3.764], [2.219, 5.141, 2.159], [6.362, 1.631, 6.917], [0.074, 7.063, 11.922], [3.447, 8.215, 10.519], [4.353, 1.712, 4.351], [9.056, 5.845, 10.945], [10.169, 6.696, 2.296]], "Si": [[11.192, 2.879, 8.968], [5.71, 5.503, 3.939], [9.481, 6.344, 7.661], [7.932, 10.647, 10.032], [5.309, 5.715, 1.675], [10.227, 10.333, 6.977], [6.919, 2.56, 1.226], [10.928, 0.452, 2.303], [5.653, 0.444, 7.471], [10.146, 3.192, 4.862], [3.4, 0.814, 5.073], [5.748, 9.674, 8.107], [4.489, 6.894, 7.583], [6.787, 1.062, 10.448], [3.209, 8.357, 9.049], [9.209, 1.445, 10.833], [3.923, 4.8, 5.481], [8.339, 11.38, 7.866], [8.582, 9.414, 5.356], [7.174, 4.506, 2.356], [5.429, 6.409, 11.577], [6.896, 3.533, 9.931], [7.857, 6.134, 4.702], [2.243, 4.055, 9.09], [9.711, 6.818, 10.021], [3.099, 10.752, 6.978], [9.175, 9.79, 2.191], [4.438, 11.146, 1.954], [11.993, 6.682, 10.5], [3.433, 4.35, 1.772], [0.446, 2.194, 1.998], [0.101, 11.542, 3.878], [0.479, 0.496, 5.921], [0.123, 10.558, 8.322], [3.067, 10.864, 3.956], [9.186, 1.303, 8.266], [3.668, 0.014, 11.97], [5.214, 9.006, 5.358], [10.742, 10.444, 11.83], [9.705, 7.181, 3.622], [0.802, 8.214, 8.844], [1.497, 9.37, 1.839], [1.356, 2.965, 12.053], [9.027, 8.879, 10.951], [2.553, 7.843, 5.153], [2.428, 1.066, 7.491], [1.743, 3.579, 5.318], [1.703, 1.055, 10.682], [8.593, 4.539, 6.246], [12.152, 3.895, 3.671], [0.316, 4.303, 10.357], [1.705, 5.269, 7.042], [9.122, 1.438, 3.429], [11.07, 9.794, 4.818], [6.567, 11.839, 2.893], [4.351, 2.11, 9.482], [0.153, 7.864, 5.299], [11.769, 11.973, 10.164], [11.922, 6.766, 7.259], [10.897, 1.963, 6.737], [3.407, 5.088, 10.95], [6.732, 10.802, 5.183], [4.661, 11.093, 9.986], [8.279, 11.847, 0.924], [7.67, 7.608, 6.551], [6.5, 8.633, 11.326], [6.026, 9.471, 1.318], [4.437, 2.288, 11.774], [5.266, 4.591, 7.511]]}}, "run_times": ["melt and quenches on learned NEPs in LAMMPS, and an anneal on PET-MAD-S 1.6, 6 runs (113 to 115 atoms): 4,752 to 6,613 s each on 4 vCPUs (AMD EPYC).", "r²SCAN+rVV10 relaxation in VASP, 5 runs (113 to 115 atoms): 471 to 776 s each on 16 vCPUs (AMD EPYC).", "r²SCAN response to a field in VASP, 3 runs (113 to 115 atoms): 1,076 to 2,312 s each on 16 vCPUs (AMD EPYC, Intel Xeon).", "r²SCAN+rVV10 force constants in VASP, 3 runs (113 to 115 atoms): 505 to 1,008 s each on 16 vCPUs (AMD EPYC, Intel Xeon).", "r²SCAN+rVV10 elastic constants in VASP, 5 runs (113 to 115 atoms): 740 to 1,545 s each on 16 vCPUs (AMD EPYC, Intel Xeon).", "HSE06 levels in VASP, 3 runs (113 to 115 atoms): 90 to 125 s each on 16 vCPUs (AMD EPYC).", "r²SCAN optical spectrum in VASP, 3 runs (113 to 115 atoms): 637 to 897 s each on 16 vCPUs (AMD EPYC)."]}